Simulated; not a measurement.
{"formula": "TbPt2In", "space_group": "P6_3/mmc", "property": "optical response and colour of a metal", "method": {"name": "r²SCAN", "program": "our DFT code", "known_error": "In our tests on 21 metals, its reflectance near 633 nm missed the measured one by 4 percentage points in the median, but by 19 to 28 in copper, TiN and AuAl₂, and in an earlier test by 38 in VN."}, "notes": ["The spectrum is that of independent particles, without local fields or spin–orbit coupling. The free electrons' damping isn't calculated, but taken as 0.1 eV. The transitions between bands are smeared by 0.1 eV, and their lifetimes, which would smooth peaks and dips, are left out.", "A reflectance is a flat surface's at normal incidence, and the colour is that of its mirror reflection in daylight. They and ε are means over polarisations. The film is free-standing and has that mean ε, and the sunlight is AM1.5G. The sphere is far smaller than the wavelength, and a value for a range is a mean over photon energy.", "The 4f electrons of Tb are held in the core, so every transition from or to them is missing.", "The lowest plasmon is taken as the first energy at which ε₁ rises through zero with an ε₂ under 2, or under 5 if that zero is sharp. The strongest peak of energy loss can lie far higher. Over 8 eV ε₁ often grazes zero, so the plasmon can be many eV wide, and another zero could have counted. Its energy hasn't been tested against measurement.", "The remaining notes are on the crystal's structure and ground state.", "Tb is calculated as trivalent, with its 4f electrons held in the core, so their moment and levels are left out. Its PAW file is pslibrary's, regenerated with an added f projector that was set by agreement with VASP.", "The ground state's values with spin–orbit coupling are our DFT code's without it, plus the changes that VASP finds in r²SCAN, since our DFT code can't add it with our PAW files that hold 4f electrons in the core."], "caution": "The crystal's structure or ground state is in some doubt; see the notes after the results.", "values": {"unscreened_plasma_energy_of_free_electrons_eV": 4.78, "least_unscreened_plasma_energy_over_polarisations_eV": 4.23, "polarisation_of_plasmon_and_onset": "across c", "lowest_plasmon_eV": 12.55, "interband_onset_eV": null, "reflectance_percent": {"450 nm": 45, "550 nm": 48, "633 nm": 56, "650 nm": 57}, "permittivity_at_633_nm": {"ε1": -4.0, "ε2": 13}, "interband_ε2": {"0.5 eV": 91, "0.75 eV": 50, "1 eV": 28, "1.25 eV": 23, "1.5 eV": 17, "2 eV": 13, "3 eV": 10, "5 eV": 8.0}, "plasmonic_quality_−ε1/ε2_at_633_nm": 0.3, "colour_CIELAB": {"L*": 76, "a*": 3, "b*": 4, "C*": 5}, "sunlight_absorbed_by_an_opaque_piece_percent": 39, "daylight_through_a_10_nm_film_percent": 34, "width_of_hyperbolic_range_eV": 0.0, "absorption_of_a_small_sphere_in_water_um2_per_um3": {"400 to 700 nm": 22, "700 to 1350 nm": 5.6}, "mean_interband_ε2_from_800_to_2500_nm": 38}, "structure": {"cell": {"a": 4.548, "c": 9.028}, "sites": [["Tb", "2c", "1/3", "2/3", 0.25], ["Pt", "4f", "1/3", "2/3", 0.5911], ["In", "2a", 0, 0, 0]], "relaxed_in": "r²SCAN", "starting_structure": "a calculated one from the Materials Project"}, "ground_state": {"method": "r²SCAN", "program": "our DFT code", "energy_above_hull_meV_per_atom": 0, "magnetic_order_without_4f_moments": "none"}, "notes_on_the_results": {"notes": ["The free electrons' plasma energy is 4.78 eV (5.0 across c and 4.2 along c). The plasmon is given for light polarised across c, where the crystal conducts best. That polarisation's ε₁ first rises through zero at 3.24 eV, but with an ε₂ of 10 that is too damped to count as a plasmon. The lowest zero that is sharp, or has little loss, is the plasmon at 12.55 eV.", "Up to 8 eV, the mean ε₂ of the transitions between bands has local peaks of 95 at 0.4 eV and 9.4 at 5.2 eV. For light polarised across c, the ε₂ of the transitions between bands is already over 1 at 0.3 eV, the lowest energy that is looked at, so no onset is given. A clear window, in which it stays under 1 just above the plasmon, is looked for only where the plasmon lies under 5 eV.", "Between 0.5 and 5 eV, a small sphere of it in water absorbs with its most prominent peak at 3.88 eV, where its cross-section for each volume is 50 μm² per μm³ and ε is −1.3 + 7.6i for the polarisation that absorbs most. The sphere's plasmon needs ε₁ near −3.5 and a small ε₂.", "From 5.66 eV to 6.07 eV, ε₁ is negative for one polarisation and positive for another, and that is the widest of several such stretches. But to count as hyperbolic it has to be larger in size than ε₂ in both, and no such range is 0.05 eV wide. Within that stretch it comes nearest at 5.76 eV, where ε is −0.94 + 6.5i across c and 0.91 + 6.2i along c.", "The remaining notes are on the crystal's structure and ground state.", "Learned potentials relaxed some other structures of this formula and put them higher, and DFT didn't calculate them, so one may still be lower."]}, "run_times": {"this_property": ["Our DFT code, r²SCAN single point with independent-particle optics (8 atoms, 500 k-points, 77 empty bands): 12 min on 4 vCPUs (AMD EPYC)."]}}